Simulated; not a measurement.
{"formula": "BaPdTeO6", "space_group": "P312", "property": "electric field gradients and quadrupole couplings", "method": {"name": "r²SCAN", "program": "dft", "known_error": "In our tests on 74 crystals, 83 quadrupole couplings of various elements lay typically 10% from the measured ones, and within 25% four times in five, though small ones can be far off."}, "notes": ["The gradients are for atoms at rest. Vzz is the tensor's principal value of largest size. A coupling is the size of eQVzz/h, for the isotope's tabulated quadrupole moment Q (Stone, IAEA, INDC(NDS)-0833, 2021).", "Spin–orbit coupling is left out, which can move the gradients at and beside Te. In our tests it moved some heavy elements' by next to nothing, and Bi's in Bi₂Se₃ by over half.", "The remaining notes are on the crystal's structure and ground state.", "In our tests on compounds of Rh, Ir, Pd, Pt or Au with oxygen or a halogen, the gap in r²SCAN was typically 30 to 50% narrower than HSE06's, which may itself be too wide."], "values": {"sites": {"Ba": {"Vzz_1e21_V_per_m2": -16.8, "asymmetry": 0.0, "isotope": "137Ba", "quadrupole_coupling_size_MHz": 95.7, "highest_NQR_line_MHz": 47.8}, "Pd": {"Vzz_1e21_V_per_m2": null}, "Te": {"Vzz_1e21_V_per_m2": 4.98, "asymmetry": 0.0}, "O": {"Vzz_1e21_V_per_m2": -12.5, "asymmetry": 0.67, "Vzz_axis": "at 90° to its shortest bond (to Te)", "isotope": "17O", "quadrupole_coupling_size_MHz": 7.75, "highest_NQR_line_MHz": 2.17}}}, "structure": {"cell": {"a": 5.22, "c": 5.841}, "sites": [["Ba", "1a", 0, 0, 0], ["Pd", "1d", "1/3", "2/3", 0.5], ["Te", "1f", "2/3", "1/3", 0.5], ["O", "6l", 0.3798, 0.0095, 0.6873]], "relaxed_in": "r²SCAN", "starting_structure": "a calculated one from the Alexandria database"}, "ground_state": {"method": "r²SCAN", "program": "dft", "energy_above_hull_meV_per_atom": 0, "magnetic_order": "none"}, "notes_on_the_results": {"notes": ["In 10²¹ V/m², Vzz comes out as +1.44 (asymmetry 0.00) at Pd. That isn't given as a value, since it's what is left of large parts that cancel, on which our codes have disagreed.", "By Löwdin's projections, O's p orbital along the axis of Vzz holds 1.87 electrons, and the two across it 1.55 each on average. These counts move charge from anions to cations, so they compare only between sites with like neighbours, and to about 0.03 electron. In our tests such counts followed large changes of a gradient, but not always those of about 10%."]}, "run_times": {"this_property": ["r²SCAN single point with electric field gradients (9 atoms, 7×7×7 k-mesh): 13 s on 4 vCPUs (AMD EPYC).", "r²SCAN single point (9 atoms, 7×7×7 k-mesh): 13 s on 4 vCPUs (AMD EPYC).", "Together these used 1.7 vCPU-minutes."]}}